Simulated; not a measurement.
{"series": "P in place of Se at the dislocations of ZnSe", "what_changes": "the dislocation", "about": "These values are gathered from the members' own records, and the series may have further members that aren't given here. A pair of members is compared in the methods that have both. The methods disagree on it if two put it in opposite orders, each by more than any stated margin, and it's otherwise too close to tell if one is within that margin. Signs are counted likewise. A percentage is null where the mean size is within the margin. Agreement between methods doesn't show that they're right.", "quantities": [{"quantity": "the binding energy at the best place found, with the Fermi level at mid-gap unless a note says otherwise, in eV (positive for attraction)", "methods_and_checks": ["Plane-wave PAW DFT, on periodic arrays of dislocations 1 to 4 nm apart. r²SCAN relaxed the structures, and the other methods are single points. This kind of calculation missed its small check against measurements. In Si, r²SCAN binds neutral O 44% and neutral B 90% more strongly than measured, and neutral Au 53% more weakly, though measurements average over sites. A weaker check of sites, mostly against images of nitride alloys, passed with 9 of 10: in eight cases in GaN, AlN and diamond (four from one experiment) r²SCAN puts the solute on the observed side of the core, as its size alone would, and in GaN it picks the dislocation that gathers more Al, but not the one that gathers more Mg. Binding energies in other hosts, and the charge levels, are unchecked."], "members": [{"member": "30° Shockley partial (Se core)", "note": "Its charge is +1 at the core and −1 in the perfect crystal. Its record lists doubts."}, {"member": "30° Shockley partial (Zn core)", "note": "Its charge is −1 at the core and −1 in the perfect crystal. Its record lists doubts."}, {"member": "perfect screw dislocation (glide set)", "note": "Its charge is −1 at the core and −1 in the perfect crystal.", "r²SCAN": 0.24, "HSE06": 0.25, "dielectric-dependent r²SCAN hybrid": 0.26}]}]}